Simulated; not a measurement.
{"formula": "Li7VAs4", "space_group": "C2/c", "property": "orbital make-up of the electronic states", "method": {"name": "r²SCAN, with Löwdin's projections of the states", "program": "our DFT code", "known_error": "In our tests on 61 crystals, our DFT code and VASP agreed within 0.05 eV on a centre and 1 point on a share nine times in ten, but another choice of orbitals often changes a share by 10 to 60% of itself, and typically moves a centre by 0.1 eV, or by 0.3 for an early metal's d and 0.7 for a metal's p."}, "notes": ["Our DFT code projects the states on free atoms' orbitals, made orthogonal by Löwdin's method, and our own script averages over energy, so counts and shares are approximate.", "A shell's centre is the mean energy of the middle 80% of its filled states, over all its element's atoms, and its marks are the means around their 10% and 90% points. Its count includes its share of the bonds, so a formally empty shell has one too.", "Energies are from the valence-band top, and states are counted down to −17 eV. A shell may have gaps between its marks, so its centre is a mean and needn't be a level. Weight in a distant band can pull a mark far out, and the centre too.", "The shares of the highest filled and the lowest empty state are means over any states that are degenerate with them. Those within 0.3 eV can differ, since a flatter band nearby can outweigh that state.", "The rest of the states lies in shells that aren't named, such as most elements' outer s, or in no orbital, as between the atoms. Most metals' empty p shells aren't projected on, so their neighbours' counts and shares take in part of that weight.", "The remaining notes are on the crystal's structure and ground state.", "The gap in r²SCAN is typically 20 to 30% too narrow, by our tests."], "values": {"filled_shells": {"V 3d": {"electrons_per_atom": 3.8, "centre_eV": -1.71, "lower_mark_eV": -3.6, "upper_mark_eV": -1.0}, "As 4s": {"electrons_per_atom": 1.7, "centre_eV": -9.76, "lower_mark_eV": -10.3, "upper_mark_eV": -9.0}, "As 4p": {"electrons_per_atom": 4.5, "centre_eV": -1.61, "lower_mark_eV": -2.8, "upper_mark_eV": -0.4}}, "shares_within_0.3_eV_of_the_valence_band_top_percent": {"As 4p": 91, "V 3d": 4, "the rest": 5}, "shares_within_0.3_eV_of_the_conduction_band_bottom_percent": {"V 3d": 71, "As 4p": 18, "As 4s": 1, "the rest": 10}, "shares_of_the_highest_filled_state_percent": {"As 4p": 94, "V 3d": 1, "the rest": 4}, "shares_of_the_lowest_empty_state_percent": {"V 3d": 76, "As 4p": 12, "As 4s": 1, "the rest": 11}}, "structure": {"cell": {"a": 13.306, "b": 6.031, "c": 11.94, "beta": 116.71}, "sites": [["Li", "4e", 0, 0.2387, 0.25], ["Li", "8f", 0.0009, 0.2503, 0.0083], ["Li", "8f", 0.2404, 0.2272, 0.1212], ["Li", "8f", 0.2502, 0.2738, 0.6241], ["V", "4e", 0, 0.7391, 0.25], ["As", "8f", 0.1171, 0.0392, 0.6941], ["As", "8f", 0.1163, 0.4828, 0.923]], "relaxed_in": "r²SCAN", "starting_structure": "a calculated one from the Materials Project"}, "ground_state": {"method": "r²SCAN", "program": "our DFT code", "energy_above_hull_meV_per_atom": 0, "magnetic_order": "none"}, "run_times": {"this_property": ["Our DFT code, r²SCAN single point with density of states (24 atoms, 5×5×5 k-mesh, 11×11×11 k-mesh for the density of states): 3.0 min on 16 vCPUs (Intel Xeon)."]}}